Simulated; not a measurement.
{"formula": "PbSnO3", "space_group": "Fd-3m", "property": "band gap", "method": {"name": "HSE06, without phonons or spin–orbit coupling, but for the values that name the coupling", "program": "dft", "known_error": "In our tests HSE06 closed several narrow gaps, of up to 0.3 eV, and an optical one of 0.75 eV. A zero can also be false where the real crystal has a lower symmetry."}, "notes": ["The calculation keeps the crystal's symmetry, so it could miss a gap that needs orbitals or charges to order, or atoms to pair.", "The remaining notes are on the crystal's structure and ground state.", "A real form can lie above another if it is made at high pressure or temperature. DFT can also misrank two forms, as r²SCAN puts rutile above anatase, and hcp Co above bcc."], "caution": "The crystal's structure or ground state is in some doubt; see the notes after the results.", "structure": {"origin_choice": 2, "cell": {"a": 10.621}, "sites": [["Pb", "16c", 0, 0, 0], ["Sn", "16d", 0.5, 0.5, 0.5], ["O", "48f", 0.42, 0.125, 0.125]], "relaxed_in": "r²SCAN", "starting_structure": "a calculated one from the Materials Project"}, "values": {"band_gap_eV": 0.0, "band_gap_with_spin_orbit_eV": 0.0}, "measured": ["Measured: band gap 2.8 eV (powder, UV-vis diffuse reflectance)."], "ground_state": {"method": "r²SCAN", "program": "dft", "energy_above_hull_meV_per_atom": 179, "band_gap_eV": 0.0, "band_gap_with_spin_orbit_eV": 0.0, "magnetic_order": "none"}, "notes_on_the_results": {"notes": ["When HSE06 is made self-consistent with spin–orbit coupling, there is still no gap.", "The remaining notes are on the crystal's structure and ground state.", "Another structure of this formula, one from OQMD in space group R-3, lies 159 meV per atom below the crystal."]}, "run_times": {"this_property": ["HSE06 single point with band energies (20 atoms, 4×4×4 k-mesh, bands at 2 k-points): 32 s on 16 vCPUs (AMD EPYC).", "r²SCAN+SOC single point with band energies (20 atoms, 5×5×5 k-mesh, with a search for the band edges over many further k-points): 29 s on 16 vCPUs (AMD EPYC).", "HSE06+SOC single point with band energies (20 atoms, 4×4×4 k-mesh, bands at 2 k-points): 2.8 min on 32 vCPUs (AMD EPYC).", "Together these used 1.8 vCPU-hours."]}}